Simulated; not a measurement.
{"material": "amorphous SiO₂/largely crystalline HfO₂ with an oxide layer of 75% Lu and 25% Rb", "family": "dipole layers between amorphous silica and largely crystalline hafnia", "design": {"dopant": "Rb", "codopant": "Lu", "share": 75}, "added_cations_1e14_per_cm2": {"Lu": 5.44, "Rb": 1.81}, "method": "Learned potentials made this structure. NEP89 quenched the two films, and PET-MAD relaxed them, and then, with every mass set to 25 u, melted the middle of the stack at 5000 K, held it at 3200 K for 4.5 ps, cooled it to 1400 K in 9 ps and then to 100 K, and relaxed it. r²SCAN at 500 eV (PAW, Γ point, dipole correction) then relaxed it for up to 12 steps, towards 0.12 eV/Å. Atoms tagged 0 stayed where the potentials put them, and those tagged 2 moved as one body. The undoped stacks' and crystalline oxides' values were calculated beforehand in the DFT code, with the same PAW files. A threshold shift is the vacuum step of a blank, which is the same stack with a layer of HfO₂, less this stack's.", "check_against_measurements": "This method missed its check: for six elements, differences between mean shifts were 0.32 V off, where 0.25 was allowed and predicting no change gives 0.44. That supports a large change's direction, and not its size. The other quantities are unchecked. No measured shift was compared for Lu. No measured shift was compared for Rb.", "limits": "There is no silicon channel, gate metal or fixed charge, and the layer was put at the interface by hand. The potentials have no explicit long-range electrostatics. PET-MAD's energies favour large dipoles more than r²SCAN's do, so it probably exaggerates differences between layers. The slab's free faces can set its gap. The melt's height is fixed by an assumed volume for each oxide, which the added thickness mostly repeats.", "note": "This is one small glass. Its step scatters from glass to glass by 0.6 to 1.2 V, depending on the layer, so only the mean of many is a prediction. A state's shares are as the DFT code divides it among the atoms, and another division would give other shares.", "zero_of_the_shifts": "The blank only adds HfO₂ to HfO₂, which should shift nothing, yet its vacuum step lies 0.26 ± 0.05 V from that of the stack with no layer, for an unknown cause. So the zero of these shifts is unsure by about that much, and those from the blank were mostly more negative than the measured ones.", "threshold_shift_of_all_cells_V": {"mean": -0.663, "standard_error": 0.092, "cells": 127, "mean_from_the_stack_with_no_layer": -0.401}, "r2SCAN": {"vacuum_step_hafnia_less_silica_eV": -1.323, "slab_gap_eV": 3.736, "highest_filled_state_shares": {"O": 0.9, "Si": 0.01, "Hf": 0.01, "Lu": 0.08, "Rb": 0.0}, "lowest_empty_state_shares": {"O": 0.41, "Si": 0.0, "Hf": 0.58, "Lu": 0.01, "Rb": 0.0}, "threshold_shift_V": -0.605, "largest_force_left_eV_per_angstrom": 0.062, "dopants": {"Lu": {"effective_coordination_number": 5.21, "oxygen_bond_angstrom": 2.192, "share_of_its_oxygens_on_Si": 0.43, "share_of_its_oxygens_on_Hf": 0.52}, "Rb": {"effective_coordination_number": 5.78, "oxygen_bond_angstrom": 3.04, "share_of_its_oxygens_on_Si": 0.58, "share_of_its_oxygens_on_Hf": 0.5}}, "Si_O_Si_bridges": 43, "oxygens_on_one_Si": 10, "O_O_bonds": 0}, "structure_from_the_learned_potentials": {"cell_angstrom": [10.5, 10.5, 29.0], "elements": "O O O O Si O O Si Si Si O O Si O O O O Si Si O O O O O Si Si O Si O O O O O Si Si Si O Si Si Si Si O O O O O O Si O O O O O O O O O O Si Si Si O O Si O O Si O O O Si O O O O O Hf O O Hf O O O O Hf O O O O O O O Hf O Hf O Hf O O Hf O O Hf Hf Hf Hf O Hf Hf O O Hf O O Hf O O O O O O Hf Hf O Hf O O O O O Hf Hf Hf O O Hf O Hf O O Hf O O O O O Lu Lu Lu O O O Lu Rb Lu O O O Rb O O Lu", "tags": "101101000001100010010001011001010111111110001101100101011110111010010001211112222122122111112211122211121112211212122121211121121212222212211222111111111111111111", "positions_angstrom": [[1.831, 5.748, 10.364], [8.428, 9.501, 7.29], [1.28, 2.555, 9.433], [3.392, 2.345, 14.064], [6.46, 1.243, 5.813], [8.227, 5.13, 12.96], [7.334, 5.438, 5.53], [0.918, 10.482, 6.327], [5.293, 10.36, 8.058], [8.407, 6.592, 5.988], [3.147, 2.494, 5.896], [0.873, 2.511, 14.957], [7.571, 7.776, 11.155], [2.041, 4.934, 5.866], [6.105, 4.55, 7.78], [6.341, 0.931, 7.406], [5.586, 10.404, 9.61], [0.314, 2.493, 8.14], [7.405, 8.448, 7.985], [2.685, 8.06, 9.75], [0.814, 1.424, 7.05], [8.409, 8.034, 5.158], [5.873, 8.886, 7.596], [4.495, 5.285, 9.906], [0.693, 5.272, 6.734], [5.72, 10.102, 11.167], [5.518, 1.133, 11.833], [3.574, 0.929, 5.941], [9.287, 2.164, 8.533], [5.27, 2.779, 9.65], [3.861, 0.274, 7.417], [4.327, 9.417, 11.498], [2.281, 0.068, 5.429], [0.341, 9.531, 9.09], [9.338, 6.295, 13.183], [10.406, 2.606, 16.222], [3.316, 4.38, 12.084], [1.478, 6.967, 9.356], [8.97, 1.269, 9.856], [6.671, 5.217, 12.511], [3.016, 8.408, 11.367], [7.872, 6.982, 7.481], [10.147, 10.115, 5.379], [5.003, 0.852, 5.143], [6.933, 9.217, 11.775], [0.206, 7.988, 9.582], [0.218, 3.897, 7.399], [6.18, 2.417, 10.947], [1.353, 0.032, 9.891], [9.927, 5.966, 5.963], [1.153, 6.205, 7.962], [3.574, 6.964, 11.876], [7.592, 0.254, 5.153], [2.016, 9.256, 12.256], [3.555, 4.084, 7.907], [7.517, 1.637, 10.422], [2.316, 4.897, 15.068], [6.414, 3.739, 11.804], [1.096, 1.462, 10.638], [6.264, 4.364, 6.148], [3.337, 5.561, 11.052], [9.384, 10.239, 9.454], [0.286, 5.546, 13.273], [4.898, 4.13, 8.82], [10.01, 1.595, 11.069], [6.743, 2.852, 5.698], [3.355, 4.049, 6.281], [1.927, 1.764, 11.94], [0.94, 9.397, 7.531], [4.732, 4.597, 5.593], [8.635, 9.6, 5.68], [7.565, 8.203, 9.592], [4.552, 9.524, 22.041], [0.842, 2.677, 17.638], [8.418, 6.107, 18.22], [3.417, 2.604, 18.334], [9.658, 4.449, 18.369], [7.321, 0.778, 23.801], [2.023, 9.522, 21.835], [0.781, 2.524, 23.424], [7.321, 7.78, 23.813], [1.461, 8.08, 15.444], [7.321, 4.273, 23.807], [4.878, 4.278, 23.85], [3.05, 9.095, 15.918], [4.877, 7.772, 23.852], [4.556, 2.526, 22.036], [8.419, 7.791, 20.188], [8.349, 9.453, 18.153], [5.691, 6.068, 18.192], [0.66, 4.268, 19.745], [3.006, 9.204, 18.161], [6.026, 2.525, 23.43], [9.799, 9.524, 22.044], [4.41, 4.441, 18.449], [0.401, 6.197, 17.93], [7.291, 2.513, 19.811], [4.879, 0.777, 23.852], [7.272, 6.033, 21.852], [6.024, 9.524, 23.433], [0.61, 7.743, 20.03], [3.162, 7.739, 20.194], [9.619, 0.617, 18.331], [0.776, 6.025, 23.426], [1.868, 2.55, 19.652], [1.738, 9.51, 19.714], [0.339, 9.437, 18.145], [3.438, 7.774, 22.321], [6.02, 6.025, 23.433], [8.46, 4.395, 20.193], [8.456, 0.675, 20.168], [8.685, 7.776, 22.334], [4.049, 9.626, 14.356], [7.271, 9.526, 21.848], [7.046, 6.033, 19.725], [4.555, 6.027, 22.033], [10.133, 4.278, 23.854], [4.576, 4.04, 16.506], [2.074, 7.778, 23.799], [6.046, 1.001, 19.441], [9.801, 6.028, 22.04], [1.782, 6.039, 19.72], [6.969, 9.554, 19.657], [3.11, 0.681, 20.149], [3.441, 4.276, 22.318], [5.612, 9.369, 18.102], [3.112, 6.006, 18.231], [2.028, 2.527, 21.835], [5.922, 7.78, 20.025], [2.074, 4.272, 23.792], [4.48, 7.7, 18.508], [3.443, 0.775, 22.318], [8.689, 4.277, 22.333], [10.134, 0.776, 23.853], [9.804, 2.528, 22.04], [0.779, 9.522, 23.425], [9.596, 1.205, 16.378], [8.691, 0.776, 22.33], [2.074, 0.773, 23.789], [0.652, 0.889, 19.686], [9.685, 7.794, 18.604], [2.025, 6.031, 21.839], [10.132, 7.773, 23.857], [7.276, 2.53, 21.846], [8.958, 7.457, 11.979], [4.306, 7.547, 16.335], [3.449, 0.552, 12.982], [0.589, 6.173, 15.464], [1.8, 3.659, 13.26], [8.675, 2.582, 18.384], [9.735, 4.108, 16.316], [5.716, 5.542, 13.738], [4.252, 0.56, 18.322], [10.267, 9.713, 13.663], [2.868, 2.646, 16.036], [3.154, 4.326, 20.205], [5.998, 4.059, 19.642], [9.251, 7.079, 14.598], [6.783, 8.499, 15.306], [6.63, 6.48, 11.424], [3.206, 0.608, 16.466], [4.266, 5.664, 15.206]]}, "structure_after_r2SCAN": {"cell_angstrom": [10.5, 10.5, 29.0], "elements": "O O O O Si O O Si Si Si O O Si O O O O Si Si O O O O O Si Si O Si O O O O O Si Si Si O Si Si Si Si O O O O O O Si O O O O O O O O O O Si Si Si O O Si O O Si O O O Si O O O O O Hf O O Hf O O O O Hf O O O O O O O Hf O Hf O Hf O O Hf O O Hf Hf Hf Hf O Hf Hf O O Hf O O Hf O O O O O O Hf Hf O Hf O O O O O Hf Hf Hf O O Hf O Hf O O Hf O O O O O Lu Lu Lu O O O Lu Rb Lu O O O Rb O O Lu", "tags": "101101000001100010010001011001010111111110001101100101011110111010010001211112222122122111112211122211121112211212122121211121121212222212211222111111111111111111", "positions_angstrom": [[1.823, 5.712, 10.366], [8.428, 9.501, 7.29], [1.297, 2.537, 9.418], [3.38, 2.224, 14.027], [6.46, 1.243, 5.813], [8.243, 5.018, 12.86], [7.334, 5.438, 5.53], [0.918, 10.482, 6.327], [5.293, 10.36, 8.058], [8.407, 6.592, 5.988], [3.147, 2.494, 5.896], [0.8, 2.214, 14.83], [7.576, 7.728, 11.144], [2.041, 4.934, 5.866], [6.105, 4.55, 7.78], [6.341, 0.931, 7.406], [5.616, 10.399, 9.602], [0.314, 2.493, 8.14], [7.405, 8.448, 7.985], [2.688, 8.017, 9.74], [0.814, 1.424, 7.05], [8.409, 8.034, 5.158], [5.873, 8.886, 7.596], [4.484, 5.248, 9.934], [0.693, 5.272, 6.734], [5.73, 10.055, 11.151], [5.525, 1.081, 11.82], [3.574, 0.929, 5.941], [9.287, 2.164, 8.533], [5.27, 2.75, 9.616], [3.861, 0.274, 7.417], [4.332, 9.364, 11.44], [2.281, 0.068, 5.429], [0.336, 9.507, 9.082], [9.344, 6.18, 13.124], [10.332, 2.288, 16.102], [3.288, 4.373, 12.147], [1.472, 6.94, 9.366], [8.982, 1.256, 9.852], [6.68, 5.155, 12.463], [3.018, 8.364, 11.351], [7.872, 6.982, 7.481], [10.147, 10.115, 5.379], [5.003, 0.852, 5.143], [6.933, 9.163, 11.775], [0.202, 7.967, 9.581], [0.218, 3.897, 7.399], [6.168, 2.366, 10.917], [1.368, -0.009, 9.868], [9.927, 5.966, 5.963], [1.153, 6.205, 7.962], [3.568, 6.93, 11.877], [7.592, 0.254, 5.153], [2.019, 9.217, 12.24], [3.555, 4.084, 7.907], [7.529, 1.61, 10.426], [2.222, 4.659, 15.062], [6.377, 3.69, 11.772], [1.118, 1.421, 10.6], [6.264, 4.364, 6.148], [3.318, 5.522, 11.073], [9.388, 10.224, 9.448], [0.282, 5.414, 13.197], [4.898, 4.13, 8.82], [10.04, 1.574, 11.054], [6.743, 2.852, 5.698], [3.355, 4.049, 6.281], [1.991, 1.702, 11.875], [0.94, 9.397, 7.531], [4.732, 4.597, 5.593], [8.635, 9.6, 5.68], [7.572, 8.191, 9.591], [4.453, 9.206, 21.94], [0.779, 2.358, 17.509], [8.341, 5.792, 18.127], [3.346, 2.306, 18.253], [9.57, 4.135, 18.241], [7.222, 0.46, 23.7], [1.924, 9.204, 21.734], [0.682, 2.206, 23.322], [7.221, 7.462, 23.712], [1.474, 7.866, 15.301], [7.221, 3.955, 23.706], [4.778, 3.96, 23.748], [3.069, 8.845, 15.791], [4.778, 7.454, 23.751], [4.457, 2.208, 21.935], [8.336, 7.48, 20.09], [8.274, 9.144, 18.052], [5.614, 5.761, 18.116], [0.581, 3.957, 19.607], [2.935, 8.908, 18.044], [5.927, 2.207, 23.329], [9.7, 9.206, 21.943], [4.339, 4.144, 18.366], [0.327, 5.904, 17.803], [7.22, 2.198, 19.712], [4.78, 0.459, 23.751], [7.173, 5.715, 21.751], [5.925, 9.206, 23.332], [0.525, 7.425, 19.926], [3.076, 7.435, 20.088], [9.547, 0.304, 18.221], [0.676, 5.707, 23.325], [1.784, 2.242, 19.551], [1.665, 9.197, 19.602], [0.265, 9.125, 18.058], [3.338, 7.456, 22.22], [5.921, 5.707, 23.332], [8.385, 4.075, 20.093], [8.383, 0.359, 20.07], [8.586, 7.458, 22.233], [4.111, 9.428, 14.277], [7.171, 9.208, 21.747], [6.972, 5.721, 19.624], [4.456, 5.708, 21.932], [10.034, 3.96, 23.753], [4.503, 3.774, 16.428], [1.975, 7.46, 23.698], [5.972, 0.69, 19.36], [9.702, 5.71, 21.939], [1.703, 5.731, 19.61], [6.893, 9.245, 19.55], [3.026, 0.362, 20.051], [3.342, 3.958, 22.217], [5.543, 9.071, 17.996], [3.04, 5.702, 18.133], [1.928, 2.209, 21.734], [5.843, 7.478, 19.924], [1.975, 3.954, 23.691], [4.41, 7.4, 18.405], [3.343, 0.457, 22.217], [8.589, 3.959, 22.232], [10.035, 0.458, 23.751], [9.704, 2.21, 21.939], [0.68, 9.204, 23.324], [9.527, 0.88, 16.266], [8.592, 0.458, 22.229], [1.975, 0.454, 23.688], [0.573, 0.591, 19.573], [9.601, 7.489, 18.506], [1.925, 5.713, 21.738], [10.032, 7.455, 23.756], [7.177, 2.212, 21.745], [8.96, 7.385, 11.963], [4.265, 7.263, 16.24], [3.449, 0.433, 12.971], [0.565, 5.994, 15.424], [1.731, 3.532, 13.212], [8.606, 2.263, 18.287], [9.629, 3.77, 16.214], [5.764, 5.476, 13.72], [4.18, 0.263, 18.226], [10.238, 9.632, 13.713], [2.785, 2.408, 15.976], [3.068, 4.024, 20.109], [5.932, 3.74, 19.54], [9.24, 6.902, 14.572], [6.718, 8.294, 15.123], [6.629, 6.433, 11.394], [3.139, 0.349, 16.357], [4.216, 5.391, 15.105]]}, "run_times": ["melt and quench of 2 cells with the learned potential PET-MAD, 64 runs (162 atoms): 2,003 to 5,338 s each on 4 vCPUs (AMD EPYC, Intel Xeon).", "r²SCAN relaxation, 128 runs (162 atoms): 145 to 901 s each on 16 vCPUs (AMD EPYC, Intel Xeon).", "HSE06 single point, 4 runs (162 atoms): 586 to 920 s each on 16 vCPUs (AMD EPYC, Intel Xeon)."]}